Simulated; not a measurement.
{"formula": "Fe2Nb5VSe20", "space_group": "Pm", "property": "magnetic ground state among collinear orders", "method": {"name": "r²SCAN+rVV10", "program": "dft", "known_error": "On metals of V to Ni other than oxides and halides in our tests, it told rightly whether a magnet has a net moment or is an antiferromagnet in 82 of 96, made strong magnets' net moments 14% too large on average, and gave moments to 13 of 22 that have no magnetic order. Its competing phases and elements may have used any of our builds. Put on one zero, their energies agreed within 0.13 meV per atom in nine of ten, but about one magnetic run in fifty ended in another state."}, "notes": ["The moments are spins alone, and a site's is that within a sphere whose radius is about 0.4 of its atom's shortest bond.", "A label such as Fe1 counts that element's sites, in the structure's order.", "Plain r²SCAN's moments in the antiferromagnetic metals that we tested were about right where the measured ones are large, but 1 to 2 μB too high where those are about 2 μB or less. Plain r²SCAN also gives moments, small or large, to many metals that have no magnetic order.", "Without a U, r²SCAN+rVV10 can turn an insulating sulfide or selenide with moments into a metal, as r²SCAN did GaV₄S₈ in our tests, though most such metals had no gap in HSE06 either."], "caution": "Some of these results are doubtful; see the notes after them.", "structure": {"cell": {"a": 9.173, "b": 3.502, "c": 19.003, "beta": 90.81}, "sites": [["Fe", "1a", 0, 0, 0], ["Fe", "1a", 0.5191, 0, 0.496], ["Nb", "1a", -0.0026, 0, 0.2801], ["Nb", "1a", 0.513, 0, 0.7699], ["Nb", "1b", 0.3053, 0.5, 0.1403], ["Nb", "1b", 0.8305, 0.5, 0.6345], ["Nb", "1b", 0.824, 0.5, 0.9098], ["V", "1b", 0.3103, 0.5, 0.4073], ["Se", "1a", 0.0924, 0, 0.144], ["Se", "1a", 0.1073, 0, 0.4138], ["Se", "1a", 0.473, 0, 0.0748], ["Se", "1a", 0.4876, 0, 0.3691], ["Se", "1a", 0.4881, 0, 0.1994], ["Se", "1a", 0.6157, 0, 0.6354], ["Se", "1a", 0.607, 0, 0.9074], ["Se", "1a", 1.0039, 0, 0.5729], ["Se", "1a", 1.0052, 0, 0.6979], ["Se", "1a", 1.005, 0, 0.8683], ["Se", "1b", 0.1962, 0.5, 1.0041], ["Se", "1b", 0.2118, 0.5, 0.2765], ["Se", "1b", 0.3381, 0.5, 0.7057], ["Se", "1b", 0.3464, 0.5, 0.5349], ["Se", "1b", 0.3356, 0.5, 0.8295], ["Se", "1b", 0.7253, 0.5, 0.499], ["Se", "1b", 0.7271, 0.5, 0.7698], ["Se", "1b", 0.8233, 0.5, 0.2168], ["Se", "1b", 0.8309, 0.5, 0.0398], ["Se", "1b", 0.8216, 0.5, 0.3417]], "relaxed_in": "r²SCAN+rVV10", "starting_structure": "a calculated one from the Alexandria database"}, "values": {"magnetic_order": "antiferromagnetic", "kind_of_order_is_decided_in_this_method": false, "net_moment_μB_per_formula_unit": 0.0, "site_moments_μB": {"Fe1": [2.71, -2.71], "Fe2": [3.33, -3.33], "Nb2": [0.03, -0.03], "Nb5": [0.33, -0.33], "V": [1.45, -1.45], "Se2": [0.07, -0.07], "Se4": [0.12, -0.12], "Se11": [0.08, -0.08], "Se14": [0.11, -0.11], "Se16": [0.03, -0.03]}, "list_of_orders": [{"order": "the ground state's order (spins opposed in all of the Fe2–V pairs at 3.07 Å, none at 7.70 Å, all of the Fe1–V pairs at 8.40 Å and none of the Fe1–Fe2 pairs at 10.50 Å)", "energy_meV_per_magnetic_atom": -139}, {"order": "spins opposed in all of the Fe2–V pairs at 3.07 Å, none at 7.70 Å, all of the Fe1–V pairs at 8.40 Å and all of the Fe1–Fe2 pairs at 10.50 Å", "energy_meV_per_magnetic_atom": -137}, {"order": "spins opposed in all of the Fe2–V pairs at 3.07 Å, all at 7.70 Å, none of the Fe1–V pairs at 8.40 Å and all of the Fe1–Fe2 pairs at 10.50 Å", "energy_meV_per_magnetic_atom": -137}, {"order": "Fe opposed to V (spins opposed in all of the Fe2–V pairs at 3.07 Å, all at 7.70 Å, all of the Fe1–V pairs at 8.40 Å and none of the Fe1–Fe2 pairs at 10.50 Å)", "energy_meV_per_magnetic_atom": -135}, {"order": "parallel spins on Fe1, Fe2 and V with Nb5 opposed", "energy_meV_per_magnetic_atom": 0}]}, "ground_state": {"method": "r²SCAN+rVV10", "program": "dft", "energy_above_hull_meV_per_atom": 14}, "notes_on_the_results": {"notes": ["By their coarse meshes of k-points, the list's energies can be several meV off.", "The crystal's relaxation moved far from the starting structure.", "The magnetic order is undecided, since the lowest states are too close to rank with confidence. One of them has a net moment of 4.6 μB per formula unit, and the values are for another. Spins are opposed in all of the Fe2–V pairs at 3.08 Å and in none of the Fe1–Fe1 pairs at 3.50 Å.", "This is the lowest state found from 37 collinear starts. The list's distances and energies, per Fe or V atom, are from rougher runs with fewer k-points, on one structure close to the final one. With the two compared states relaxed and with the full k-points, this state lies 96 meV per Fe or V atom below the state whose large Fe and V spins are parallel. The list leaves out further states, from −57 up."]}}